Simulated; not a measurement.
{"formula": "K5NaO2Se", "space_group": "P4/mmm", "property": "spin–orbit splittings at the band edges", "method": {"name": "r²SCAN with spin–orbit coupling", "program": "dft", "known_error": "In our tests on 11 semiconductors with no atom heavier than tellurium, r²SCAN's split-off energies were typically 5% under the measured ones (in Carrier and Wei, arXiv:cond-mat/0403409), while its gaps are usually too narrow, and its spin splittings have had only one test against measurement (Sakano et al., arXiv:1205.3005)."}, "notes": ["The bands, and so the gap, were made self-consistent with spin–orbit coupling, with no atom moved.", "The crystal has an inversion, which with time reversal keeps every level twofold, so no band's spins are split."], "caution": "The crystal's structure or ground state is in some doubt; see the notes after the results.", "structure": {"cell": {"a": 5.143, "c": 9.866}, "sites": [["K", "1a", 0, 0, 0], ["K", "4i", 0, 0.5, 0.2253], ["Na", "1b", 0, 0, 0.5], ["O", "2g", 0, 0, 0.2807], ["Se", "1c", 0.5, 0.5, 0]], "relaxed_in": "r²SCAN+rVV10", "starting_structure": "a calculated one from the Alexandria database"}, "values": {"r²SCAN_gap_without_the_coupling_eV": 1.14, "r²SCAN_gap_with_the_coupling_eV": 1.13, "valence_top_at": "Z", "conduction_bottom_at": "Γ", "valence_spin_splitting_meV": 0, "valence_spin_splitting_coefficient_α_eV_Å": 0, "conduction_spin_splitting_meV": 0, "conduction_spin_splitting_coefficient_α_eV_Å": 0}, "ground_state": {"method": "r²SCAN+rVV10", "program": "dft", "energy_above_hull_meV_per_atom": 50, "magnetic_order": "none"}, "notes_on_the_results": {"notes": ["Without the coupling, neither edge is a threefold level that lies clear of the other bands, so no split-off energy is given.", "The remaining notes are on the crystal's structure and ground state.", "At its size, the gap in r²SCAN+rVV10 is typically 20 to 40% too narrow, by our tests, and can be under half the real one."]}, "run_times": {"this_property": ["r²SCAN single point, 2 runs (9 atoms): 10 s (75 k-points) and 12 s (150 k-points) on 4 vCPUs (Intel Xeon).", "r²SCAN single point with band energies, 2 runs (9 atoms, 75 k-points): 7 s (bands at 13 k-points) and 13 s (bands at 44 k-points) on 4 vCPUs (Intel Xeon).", "r²SCAN+SOC single point with band energies (9 atoms, 75 k-points, with a search for the band edges over many further k-points): 11 s on 16 vCPUs (Intel Xeon).", "Together these used 5.7 vCPU-minutes."]}}